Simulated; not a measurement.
{"formula": "NiV2O6", "space_group": "Amm2", "property": "relaxed structure and formation energy", "method": {"name": "r²SCAN+U (U = 2.4 eV on Ni and 1 eV on V)", "program": "dft", "known_error": "On oxides and halides with a U in our tests, it missed measured formation enthalpies by 0.03 eV per atom and volumes by 1% on average. Its competing phases and elements may have used any of our builds. Put on one zero, their energies agreed within 0.13 meV per atom in nine of ten, but about one magnetic run in fifty ended in another state."}, "notes": ["A learned potential took the relaxation's first steps, and DFT finished it. No distortion of lower symmetry was looked for, except any that an order of spins or orbitals brings, so the crystal may be unstable against one.", "The hull is built from a list of measured and predicted phases of these elements, in the same method. Most of those were relaxed by a learned potential and then loosely by DFT, which in a few left the potential's cell as it was.", "The energies of the metals with a U, and of O₂, F₂ and Cl₂, each have a shift that is fitted to measured formation enthalpies.", "A label such as V1 counts that element's sites, in the structure's order.", "The formation energy is relative to Ni's fitted energy, V's fitted energy and O₂'s fitted energy.", "Its gap is called direct or indirect in the zone of the magnetic cell, which is twice as large as the crystal's primitive cell and folds its bands.", "In our tests on oxides of divalent Mn or Ni, the gap in r²SCAN with a U was mostly too narrow, by up to 1.8 eV.", "r²SCAN+U can choose the wrong magnetic order, or give one to a crystal that really has none."], "values": {"formation_energy_eV_per_atom": -2.008, "energy_above_hull_meV_per_atom": 99, "band_gap_eV": 2.15, "gap_is_direct": false, "least_direct_gap_eV": 2.26, "density_g_per_cm3": 3.27, "volume_Å3_per_atom": 14.45, "magnetic_order": "antiferromagnetic", "kind_of_order_is_decided_in_this_method": true, "net_moment_μB_per_formula_unit": 0.0, "dimensions_of_bonding": 3, "is_polar": true, "nearest_neighbours_Å": {"V–O": 1.57, "Ni–O": 1.94}, "neighbours": {"Ni": "5 O (1 at 1.94 and 4 at 2.01 Å) [NiO₅ square pyramid]", "V1": "5 O (1 at 1.63 and 4 at 1.85 Å) [VO₅ square pyramid]", "V2": "5 O (1 at 1.57 and 4 at 1.88 Å) [VO₅ square pyramid]", "O1": "1 V at 1.63 Å and 1 Ni at 1.94 Å (V–O–Ni 180°)", "O2": "1 V at 1.57 Å", "O3": "2 V at 1.85 and 1.88 Å and 1 Ni at 2.01 Å"}, "shortest_distances_of_other_pairs_Å": {"V–V": 2.84, "Ni–V": 2.92}, "lowest_mixture_of_other_formulas": [{"formula": "Ni2V2O7", "space_group": "P2_1/c", "share_of_atoms": 0.611, "formation_energy_eV_per_atom": -1.987, "structure_is_from": "the Materials Project"}, {"formula": "V2O5", "space_group": "P4/n", "share_of_atoms": 0.389, "formation_energy_eV_per_atom": -2.296, "structure_is_from": "our own calculations"}], "energy_above_that_mixture_meV_per_atom": 99}, "measured": ["Measured on V2NiO6 (P-1): volume 10.88 Å³/atom (diffraction)."], "structure": {"cell": {"a": 5.146, "b": 5.434, "c": 9.304}, "sites": [["Ni", "2a", 0, 0, 0], ["V", "2a", 0, 0, 0.384], ["V", "2b", 0.5, 0, 0.5135], ["O", "2a", 0, 0, 0.2083], ["O", "2b", 0.5, 0, 0.6821], ["O", "8f", 0.2428, 0.2218, 0.4513]], "relaxed_in": "r²SCAN+U (U = 2.4 eV on Ni and 1 eV on V)", "before_relaxation": {"source": "a calculated one from the Alexandria database", "space_group": "Amm2", "cell": {"a": 5.224, "b": 5.494, "c": 9.524}, "sites": [["Ni", "2a", 0, 0, 0], ["V", "2a", 0, 0, 0.3814], ["V", "2b", 0.5, 0, 0.5093], ["O", "2a", 0, 0, 0.2061], ["O", "2b", 0.5, 0, 0.6781], ["O", "8f", 0.2425, 0.2232, 0.4484]]}}, "notes_on_the_results": {"notes": ["Through its 5 O, Ni shares edges with 2 V, and corners with 5 V. Through its 5 O, V1 shares edges with 2 Ni and 2 V, and a corner with 1 Ni. Through its 5 O, V2 shares edges with 2 V, and corners with 4 Ni.", "Another structure of this formula, a measured one (COD 2002496) in space group P-1, lies 99 meV per atom below the crystal. That structure has a formation energy of −2.107 eV per atom and 10.9 Å³ per atom, and is listed with 27 atoms in its primitive cell. On its own mesh of k-points, that structure's gap is 2.2 eV in r²SCAN+U (a full calculation may find another magnetic order, and a gap that differs by about 1 eV).", "The V₂O₅ in the mixture lies 11 meV per atom below a measured form, which is in space group Pmmn (COD 2020756).", "Occupations of the d shells' natural orbitals, out of 1 for each spin, with U = 2.4 eV on Ni and 1 eV on V: Ni, majority 1.00, 0.99 × 4 and minority 0.99 × 3, 0.15, 0.10; V1, 0.37 × 2, 0.36, 0.34, 0.17 in both spins; V2, 0.40, 0.34 × 2, 0.33, 0.18 in both spins."]}, "run_times": {"relaxation_and_ground_state": ["The learned potential PET-OMat, first guess at the structure, which DFT may not use (9 atoms): 9 s on 4 vCPUs (AMD EPYC).", "r²SCAN+U single point, 12 runs: from 7 s (9 atoms, 72 k-points, light settings) to 21 s (18 atoms, 54 k-points, spin-polarised, light settings) on 4 vCPUs (AMD EPYC), summing to 2.7 min.", "r²SCAN+U single point, 2 runs (18 atoms, spin-polarised): 9 s (72 k-points, light settings) and 40 s (144 k-points) on 16 vCPUs (AMD EPYC).", "r²SCAN+U relaxation, 2 runs (9 atoms, 72 k-points): 11 s (7 steps) and 19 s (spin-polarised, 6 steps) on 4 vCPUs (AMD EPYC).", "r²SCAN+U single point with band energies, 3 runs (18 atoms, 144 k-points, spin-polarised): from 21 s (bands at 15 k-points) to 37 s (bands at 109 k-points) on 16 vCPUs (AMD EPYC), summing to 81 s.", "Together these used 48 vCPU-minutes."]}}